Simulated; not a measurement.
{"material": "amorphous Sn₇₆Mg₁₈Ga₆ oxide", "family": "amorphous oxide semiconductors", "design": {"base": "Sn", "second": "Mg", "second_percent": 18, "third": "Ga", "third_percent": 6, "fourth": null, "fourth_percent": 0}, "nominal_atomic_percent": {"Ga": 2.15, "Mg": 6.45, "O": 64.16, "Sn": 27.24}, "method": "One cell of this glass, which learned potentials quenched from the melt and DFT then relaxed. One cell's values scatter about the glass's. Springs kept the hot anions from pairing. So fast a quench leaves more disorder than a real glass has, and the composition may really crystallise or unmix. VASP then calculated the cells in r²SCAN+rVV10 at one k-point, without spin. A learned potential proposes how the ions follow a strain or a field, and directions in which it slides are pinned. That can leave one cell's modulus a fifth too high. The moduli are Voigt's averages, an upper bound. Neighbours are counted within 1.32 times the cation's usual distance to its three nearest anions, and their means are over the cations. The mean bond length averages each kind of bond's median. The formation energy is from the elements' crystals and molecules, with no correction. The electrons' responses are plain r²SCAN's. The spectrum is of independent electrons on a finer mesh, with the empty bands raised by HSE06's shift. Tauc's line is fitted where α is 30,000 to 200,000 per cm, and no gap is given where it ends well below the cells' lowest transitions. The index is at 633 nm, from ε∞ in a finite field, with that spectrum's dispersion.", "check_against_measurements": {"summary": "Against measurements on dense films and bulk glasses of oxides and oxynitrides, this method's mean error, and its root-mean-square error in a change, were: density 1% low and 5% (45 cases); Young's modulus 18% low and 21% (29 cases); index 1% high and 3% (34 cases); dielectric constant κ 3% low and 37% (76 cases); Tauc gap 13% low and 23% (31 cases, and 1 with no value). Over amorphous materials of all sorts, they were 1% high and 2% for 50 bond lengths, and 1% high and 13% for 53 coordination numbers. No formation energy or thermal conductivity was compared.", "properties": {"density": {"bar": "met", "least_change_taken_as_resolved": "12%"}, "Young's modulus": {"bar": "missed, with an error in a change of 21% (23% among films), against a bar of 11% and 64% for predicting no change", "least_change_taken_as_resolved": "26%"}, "refractive index": {"bar": "missed, with an error in a change of 4.1% among films, against a bar of 3.5% and 19% for predicting no change", "least_change_taken_as_resolved": "7%"}, "dielectric constant κ": {"bar": "missed, with an error in a change of 37% (45% among films), against a bar of 15% and 90% for predicting no change", "least_change_taken_as_resolved": "57%"}, "mean bond length": {"bar": "missed, with an error in a change of 2.7% among films, against a bar of 2% and 22% for predicting no change", "least_change_taken_as_resolved": "4%"}, "mean coordination number": {"bar": "missed, with an error in a change of 13% (15% among films), against a bar of 10% and 69% for predicting no change", "least_change_taken_as_resolved": "17%"}}}, "atoms_in_the_cell": {"Ga": 2, "Mg": 6, "O": 63, "Sn": 27}, "density_g_per_cm3": 6.136, "youngs_modulus_gpa": 132.401, "mean_coordination": 5.629, "mean_bond_length_angstrom": 2.058, "formation_energy_ev_per_atom": -1.928, "bulk_modulus_gpa": 115.059, "shear_modulus_gpa": 50.604, "failures": [], "structure_from_the_learned_potential": {"cubic_cell_side_angstrom": 10.695, "positions_angstrom": {"Ga": [[2.732, 1.114, 2.075], [0.084, 6.128, 2.501]], "Mg": [[4.938, 1.101, 7.403], [5.971, 8.858, 1.886], [0.899, 3.052, 0.274], [5.378, 1.687, 3.072], [10.129, 10.695, 5.923], [3.142, 7.71, 7.316]], "O": [[1.33, 2.302, 1.982], [0.786, 1.343, 9.835], [6.556, 7.462, 0.274], [9.611, 2.93, 0.193], [9.0, 8.434, 9.551], [3.772, 1.296, 9.103], [3.497, 0.967, 3.726], [4.822, 6.948, 7.962], [6.63, 8.212, 5.325], [8.204, 3.375, 8.352], [3.644, 4.482, 4.245], [0.004, 3.474, 7.99], [5.926, 5.441, 5.518], [8.757, 3.524, 2.898], [1.414, 6.507, 1.136], [5.778, 3.136, 7.458], [3.828, 10.369, 6.261], [9.885, 0.762, 2.183], [2.696, 8.404, 2.883], [5.33, 9.787, 0.278], [10.56, 8.823, 1.175], [7.409, 4.888, 0.137], [5.526, 7.123, 2.73], [8.901, 1.068, 7.323], [8.568, 6.758, 6.293], [10.288, 6.103, 8.594], [7.134, 1.418, 2.015], [3.654, 7.703, 0.188], [3.549, 9.247, 8.587], [8.418, 3.883, 5.715], [1.967, 4.199, 9.907], [0.312, 5.25, 6.26], [9.463, 6.088, 1.253], [0.967, 9.324, 9.542], [0.455, 4.489, 3.29], [1.306, 8.076, 6.667], [3.831, 5.433, 1.725], [3.834, 7.968, 5.157], [6.414, 0.431, 6.111], [6.278, 4.144, 2.384], [6.169, 2.83, 4.701], [1.997, 10.481, 0.959], [9.002, 1.434, 4.59], [4.885, 5.149, 10.075], [7.949, 9.008, 2.041], [3.648, 2.229, 6.282], [6.644, 8.633, 8.145], [8.876, 9.66, 4.61], [1.258, 0.58, 7.121], [6.377, 0.488, 8.783], [5.978, 10.285, 3.39], [6.427, 2.611, 10.426], [1.954, 6.383, 4.241], [1.076, 2.492, 4.882], [4.321, 1.665, 1.352], [1.047, 10.274, 4.661], [8.021, 6.223, 3.475], [7.35, 5.676, 8.158], [2.853, 4.794, 6.705], [9.518, 9.309, 7.235], [8.986, 0.403, 9.947], [2.189, 6.643, 8.843], [10.489, 7.541, 3.767]], "Sn": [[10.612, 10.673, 0.434], [3.81, 6.538, 3.518], [6.451, 4.167, 9.115], [2.405, 0.933, 5.437], [2.964, 5.772, 10.601], [1.921, 8.455, 1.034], [1.531, 8.334, 4.639], [7.825, 3.166, 1.157], [9.158, 4.978, 7.273], [4.619, 3.904, 5.941], [2.232, 0.074, 8.766], [5.252, 9.635, 5.13], [1.655, 4.507, 4.953], [7.581, 2.051, 6.083], [7.294, 4.527, 4.11], [5.273, 0.993, 10.431], [9.631, 2.128, 8.985], [1.359, 4.968, 8.091], [8.166, 0.071, 3.109], [6.521, 6.952, 6.89], [8.028, 10.043, 8.427], [5.118, 8.353, 9.518], [10.445, 2.488, 3.31], [10.665, 8.044, 8.25], [8.694, 7.738, 0.662], [8.589, 7.737, 4.543], [5.822, 5.725, 1.181]]}}, "structure_relaxed_by_dft": {"cubic_cell_side_angstrom": 10.678, "positions_angstrom": {"Ga": [[2.733, 1.112, 2.079], [0.087, 6.117, 2.501]], "Mg": [[4.93, 1.082, 7.401], [5.949, 8.844, 1.884], [0.898, 3.06, 0.285], [5.366, 1.69, 3.069], [10.107, 0.003, 5.916], [3.138, 7.721, 7.294]], "O": [[1.308, 2.276, 1.985], [0.793, 1.346, 9.828], [6.539, 7.459, 0.274], [9.598, 2.915, 0.197], [8.979, 8.409, 9.533], [3.768, 1.301, 9.095], [3.499, 0.95, 3.733], [4.806, 6.944, 7.948], [6.607, 8.199, 5.306], [8.21, 3.381, 8.346], [3.638, 4.457, 4.224], [0.026, 3.449, 7.96], [5.906, 5.438, 5.501], [8.737, 3.521, 2.901], [1.414, 6.491, 1.125], [5.798, 3.118, 7.43], [3.805, 10.335, 6.262], [9.856, 0.758, 2.192], [2.695, 8.396, 2.863], [5.319, 9.78, 0.287], [10.539, 8.809, 1.183], [7.403, 4.894, 0.135], [5.521, 7.109, 2.728], [8.875, 1.062, 7.314], [8.558, 6.748, 6.275], [10.272, 6.08, 8.584], [7.115, 1.417, 2.003], [3.654, 7.689, 0.183], [3.547, 9.247, 8.584], [8.402, 3.884, 5.708], [1.983, 4.179, 9.883], [0.314, 5.242, 6.243], [9.454, 6.064, 1.236], [0.966, 9.296, 9.535], [0.444, 4.471, 3.29], [1.3, 8.06, 6.646], [3.82, 5.421, 1.72], [3.821, 7.951, 5.146], [6.39, 0.43, 6.098], [6.261, 4.142, 2.381], [6.155, 2.823, 4.687], [2.004, 10.466, 0.947], [8.984, 1.441, 4.594], [4.877, 5.135, 10.045], [7.931, 8.986, 2.052], [3.645, 2.218, 6.288], [6.638, 8.621, 8.121], [8.852, 9.656, 4.616], [1.249, 0.576, 7.119], [6.365, 0.471, 8.775], [5.967, 10.274, 3.377], [6.427, 2.608, 10.4], [1.938, 6.366, 4.208], [1.08, 2.484, 4.88], [4.316, 1.684, 1.35], [1.038, 10.265, 4.647], [8.013, 6.22, 3.452], [7.335, 5.671, 8.137], [2.864, 4.786, 6.693], [9.51, 9.289, 7.221], [8.98, 0.393, 9.931], [2.176, 6.636, 8.822], [10.467, 7.539, 3.764]], "Sn": [[10.594, 10.669, 0.457], [3.805, 6.521, 3.511], [6.447, 4.164, 9.097], [2.396, 0.928, 5.439], [2.963, 5.762, 10.576], [1.918, 8.44, 1.014], [1.531, 8.325, 4.622], [7.812, 3.17, 1.156], [9.147, 4.976, 7.257], [4.615, 3.887, 5.924], [2.221, 0.082, 8.771], [5.233, 9.629, 5.117], [1.657, 4.497, 4.942], [7.558, 2.056, 6.084], [7.284, 4.527, 4.101], [5.271, 0.998, 10.42], [9.629, 2.12, 8.966], [1.366, 4.947, 8.073], [8.14, 0.074, 3.108], [6.505, 6.945, 6.874], [8.024, 10.023, 8.412], [5.113, 8.348, 9.501], [10.416, 2.478, 3.321], [10.656, 8.023, 8.241], [8.674, 7.719, 0.665], [8.569, 7.734, 4.53], [5.811, 5.717, 1.174]]}}, "run_times": ["melt and quench on the learned potential PET-MAD-S 1.6 (with VASP's single points, to correct its pressure), 6 runs (98 to 100 atoms): 1,816 to 6,274 s each on 16 vCPUs (AMD EPYC).", "r²SCAN+rVV10 relaxation in VASP, 6 runs (98 to 100 atoms): 496 to 1,361 s each on 16 vCPUs (AMD EPYC).", "r²SCAN response to a field in VASP, 4 runs (98 to 100 atoms): 1,688 to 2,834 s each on 16 vCPUs (AMD EPYC).", "r²SCAN+rVV10 force constants in VASP, 4 runs (98 to 100 atoms): 988 to 1,822 s each on 16 vCPUs (AMD EPYC).", "r²SCAN+rVV10 elastic constants in VASP, 6 runs (98 to 100 atoms): 1,608 to 2,766 s each on 16 vCPUs (AMD EPYC, Intel Xeon).", "HSE06 levels in VASP, 4 runs (98 to 100 atoms): 179 to 342 s each on 16 vCPUs (AMD EPYC, Intel Xeon).", "r²SCAN optical spectrum in VASP, 4 runs (98 to 100 atoms): 1,067 to 2,602 s each on 16 vCPUs (AMD EPYC)."]}